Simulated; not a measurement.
{"film": "amorphous In–Ga–Zn oxide (In:Ga:Zn = 3:1:1)", "defect": "one added H", "method": "Plane-wave PAW DFT in VASP 6.6.1, with the potentials In_d, Ga_d_GW, Zn, O and H, at 450 eV, in a periodic amorphous cell of about 72 metal atoms, made self-consistent at the one k-point (¼, ¼, ¼). Each run begins with a rough one in PBEsol, which in a charged cell gives a BRMIX warning, as it starts from neutral atoms. Every run is a single point at a structure that r²SCAN relaxed in our DFT code, in a cell that a learned potential had quenched. A defect's structure is a minimum from a search about one site. It needn't be the lowest there, nor its charge the stable one. The cell has one defect for about 100 O, and a uniform background cancels any charge. Its O are matched to the perfect film's by the least movement, which also names any vacant site, and a distance from the defect is from the nearest of that site and its H. r²SCAN and LAK are meta-GGAs, and HSE06 is a screened hybrid. A shift is a core electron's binding energy, as XPS sees it, less its element's mean in the perfect cell. An initial-state shift has no hole, and is that of the depth of r²SCAN's 1s level, for the metals too. A shift with the hole comes from the cost in total energy of taking an electron from one atom's O 1s, In 3d, Ga 2p or Zn 2p shell and out of the cell, while the valence electrons relax, without spin, and the atoms and the other core electrons are held. That cost less the 1s level's depth is set against its mean over eight O, or two atoms of that metal, drawn at random from the perfect cell, and the difference is added to the initial-state shift. A defect's cell is aligned with the perfect one on the levels of the half of the atoms that lie furthest from the defect. The atoms described are any hydroxyl's O, the nearest metal to any H on metal and, where electrons are trapped, the nearby metal or pair of metals whose spheres gain most s electrons in r²SCAN. Beside an H, those must also match the metals that hold the electrons in our DFT code. If that leaves no O or no metal, the most changed one is added, which is that within 4 Å whose 1s level the defect moves most, up or down. In, Ga and Zn count as bonded to O within 2.65, 2.35 and 2.5 Å, and to H within 2.45, 2.2 and 2.25, and H to O within 1.3.", "film's_making": "The film is modelled by 8 cubic, periodic and stoichiometric cells of 168 atoms, with no surface and no hydrogen of their own. A learned potential cooled each from a melt, at 10 K/ps from 1,900 to 700 K, at no pressure. r²SCAN relaxed the cells to zero pressure, though a cube keeps a shear stress of about 1 GPa, and aged them: it put a vacancy (neutral, and +2) or a proton at each O, or a hydride beside each metal atom, relaxed, undid that and relaxed again, and kept any form that was over 0.04 eV lower with no O–O or metal–metal bond. A wider search can still find lower ones. A sputtered or ALD film isn't made so, and its structure may differ.", "known_errors": "An initial-state shift can have the wrong sign beside a defect: in our first 450 or so defects, r²SCAN's hole added 0.4 to 1.0 eV at a hydroxyl, and took 0.3 to 1.0 eV from a metal with trapped electrons, 0.2 ± 0.1 from a hydride's metal and 0.1 ± 0.2 from an O beside a vacancy. Beside a charged defect that was alone, with no free carriers, the shifts would be roughly 0.2 eV higher for each positive charge and lower for each negative one, which can be 100% of them, and that isn't added. The few drawn atoms leave the zero of the shifts with a hole unsure by about 0.04 eV, or 8% of a shift of 0.5 eV. In five defects' cells, a cutoff of 600 eV or four k-points moved r²SCAN's shifts by at most 0.01 eV, or 2% of their mean size. Between gases, such shifts were within about 5% of those of PySCF with all electrons, though each metal had only two or three gases. No larger cell was tried, and no second code has repeated a film.", "lab_check": "Against hydroxyls' measured O 1s shifts in eight crystalline hydroxides and oxyhydroxides, r²SCAN's were 14% (0.16 eV) off on average, mostly too small, which passes our bar of 25%. LAK's and HSE06's were 12% off. In amorphous InGaZnO₄, ZnGa₂O₄ and ZnAl₂O₄, seven separations of O 1s from a metal's line, less the same in that metal's own oxide, were 92% (0.23 eV) off in r²SCAN, which misses that bar, though the sources themselves scatter by 0.1 to 0.3 eV. The shifts of metal–metal bonds in GaSe and InSe had the right sign and were 33% too small, but are too few for a test. No shift at a vacancy or a hydride was checked.", "series": "XPS shifts: added H atoms in amorphous In–Ga–Zn oxide (In:Ga:Zn = 3:1:1)", "cell": {"name": "cell 3, site 154", "atoms_with_no_defect": "In42 Ga14 Zn14 O98", "side_Å": 13.0, "film's_density_g/cm³": 6.27}, "charge": "−1", "hydrogen_is": "a hydroxyl", "atoms_within_4_Å_of_the_defect_or_described_below,_by_their_numbers_in_this_cell,_xyz_in_Å": "H 168: 0.00 0.00 0.00; O 120: -0.73 0.64 0.03; In 24: -1.58 0.43 -1.99; In 13: 0.23 2.39 1.03; O 90: 0.30 1.02 -2.78; O 79: 1.35 1.33 2.37; O 85: 1.41 -1.83 -1.97; O 119: -1.38 -2.68 0.40; O 127: 1.88 2.48 -0.44; In 28: -2.68 -1.23 1.26; O 150: 1.09 -1.45 2.70; O 154: -3.06 -0.87 -0.85; Ga 43: 0.28 0.12 3.31; O 75: -1.20 -1.75 -3.06; Zn 63: 2.68 -2.50 -0.75; In 3: 1.57 -0.42 -3.42; O 142: -1.52 2.73 2.24; In 31: -2.19 -2.79 -1.52; Zn 64: -1.90 0.92 3.29; O 74: -0.33 3.94 -0.27", "about_this_form": ["Its H is bonded as at charge +1, and metals nearby trap the two further electrons. Except in Ga-rich films with no In, such forms nearly always lie over their site's form at +1 in HSE06, even with the Fermi level at the conduction edge."], "atoms": [{"line": "O 1s of atom 120", "is": "a hydroxyl's O", "neighbours_(and_how_many_O_each_metal_has)": "In at 2.20 Å (6 O), In at 2.24 Å (6 O); H at 0.970 Å", "from_the_defect_Å": 0.97, "in_the_perfect_film": "In at 2.08 Å (5 O), In at 2.11 Å (6 O), In at 2.16 Å (5 O)", "moved_from_there_Å": 0.3, "initial-state_shift_in_r²SCAN_eV": 0.73, "of_which_the_change_from_the_perfect_film_eV": 1.12, "shift_with_the_hole_eV": {"r²SCAN": 1.49, "LAK": 1.63, "HSE06": 1.48}}, {"line": "Ga 2p of atom 43", "is": "a metal with a share of the trapped electrons", "neighbours": "O at 1.87, 1.87 and 1.92 Å; nearest metal Zn at 2.33 Å", "from_the_defect_Å": 3.32, "in_the_perfect_film": "O at 1.82, 1.82, 1.84 and 1.87 Å; nearest metal Zn at 2.90 Å", "moved_from_there_Å": 0.3, "s_electrons_gained_in_r²SCAN": 0.12, "initial-state_shift_in_r²SCAN_eV": -0.34, "of_which_the_change_from_the_perfect_film_eV": -0.38, "shift_with_the_hole_eV": {"r²SCAN": -0.77, "LAK": -0.84, "HSE06": -0.85}}, {"line": "Zn 2p of atom 64", "is": "a metal with a share of the trapped electrons", "neighbours": "O at 1.97, 1.98 and 2.12 Å; nearest metal Ga at 2.33 Å", "from_the_defect_Å": 3.91, "in_the_perfect_film": "O at 1.88, 1.94, 1.96 and 2.02 Å; nearest metal Ga at 2.90 Å", "moved_from_there_Å": 0.36, "s_electrons_gained_in_r²SCAN": 0.08, "initial-state_shift_in_r²SCAN_eV": 0.58, "of_which_the_change_from_the_perfect_film_eV": 0.42, "shift_with_the_hole_eV": {"r²SCAN": -0.09, "LAK": -0.15, "HSE06": -0.18}}], "other_atoms_within_4_Å": {"columns": "the atom (and its neighbours), its distance from the defect in Å, its initial-state shift in r²SCAN, and the change in that from the perfect film, in eV", "rows": ["In 24 (6 O) 2.58 0.34 0.30", "In 13 (6 O, was 5 O) 2.62 -0.06 0.04", "O 90 (In3) 2.98 -0.39 0.05", "O 79 (In2Ga) 3.03 -0.29 -0.43", "O 85 (InZn2) 3.03 -0.53 0.05", "O 119 (In3, was In3Zn) 3.04 -0.44 -0.81", "O 127 (InGa2) 3.15 0.13 -0.06", "In 28 (5 O) 3.21 0.27 0.14", "O 150 (Ga2Zn) 3.25 -0.03 -0.32", "O 154 (In4) 3.29 -0.19 0.02", "O 75 (In3Zn) 3.73 -0.09 -0.04", "Zn 63 (4 O) 3.74 -0.37 0.07", "In 3 (4 O) 3.79 -0.12 0.01", "O 142 (In3Zn) 3.85 0.18 -0.05", "In 31 (6 O) 3.87 -0.15 -0.26", "O 74 (In2GaZn) 3.97 0.09 -0.08"]}, "initial-state_shifts_in_r²SCAN_of_the_cell's_97_O_other_than_a_hydroxyl's": {"mean_change_from_the_perfect_film_of_the_10_within_4_Å_eV": -0.17, "greatest_eV": {"here": 0.88, "at_the_same_sites_in_the_perfect_film": 0.94}, "number_over_+0.8_eV": {"here": 1, "at_the_same_sites_in_the_perfect_film": 3}}, "rough_addition_to_the_shifts_beside_the_defect_if_it_were_alone,_with_no_background_or_free_carriers,_as_a_point_charge_in_the_film's_calculated_static_permittivity_eV": -0.19, "mean_seconds_for_one_hole_on_16_vCPUs,_with_the_last_two_starting_from_r²SCAN's_orbitals": {"the start in PBEsol": 294, "r²SCAN": 458, "LAK": 599, "HSE06": 2791}, "run_times": ["r²SCAN ground state, with core levels and field gradients, in VASP, 2 runs (168 to 169 atoms): 531 to 611 s each on 16 vCPUs (Intel Xeon).", "single points with a core hole in r²SCAN, then LAK, then HSE06, in VASP, 3 runs (169 atoms): 3,530 to 4,934 s each on 16 vCPUs (AMD EPYC, Intel Xeon).", "LAK ground state, with core levels and field gradients, in VASP (169 atoms): 664 s on 16 vCPUs (Intel Xeon).", "HSE06 ground state, with core levels and field gradients, in VASP (169 atoms): 2,670 s on 16 vCPUs (Intel Xeon)."]}